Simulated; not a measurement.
{"series": "Ions by the loss of H from AlHL (L neutral), in the gas", "what_changes": "the ligand L", "about": "These values are gathered from the members' own records, and the series may have further members that aren't given here. A pair of members is compared in the methods that have both. The methods disagree on it if two put it in opposite orders, each by more than any stated margin, and it's otherwise too close to tell if one is within that margin. Signs are counted likewise. A percentage is null where the mean size is within the margin. Agreement between methods doesn't show that they're right.", "quantities": [{"quantity": "the threshold at 0 K of dissociative attachment, with the electron on what is lost, in eV"}, {"quantity": "the threshold at 0 K of dissociative ionisation, in eV", "methods_and_checks": ["A threshold is the least energy that an electron has to bring for the parts at rest, with no barrier or resonance calculated, and a negative one means that the step gives out energy. Single points in PySCF, in a triple-zeta basis with diffuse functions (quadruple zeta for CCSD(T)), on ωB97X-D3(BJ) structures, with a shared spin–orbit shift and, unless the value is vertical, zero-point energy. A member may never have been made. Each ion has the lowest form that any start reached. Other isomers weren't searched for, and may lie lower. The check that follows covers only the members that are marked as within it. On 16 measured thresholds of dissociative ionisation (of halomethanes, three hydrides and three carbonyls), ωB97M-V is off by a mean of 0.25 eV (2.1%), which passes the limit of 3% that was set beforehand, as do its trends."], "members": [{"member": "e⁻ + AlH(PH3) → Al(PH3)⁺ + H + 2 e⁻ (L = PH3, phosphine)", "ωB97M-V": 8.24, "PBE0-D3(BJ)": 8.34, "r²SCAN-D4": 8.48, "B2GP-PLYP-D3(BJ)": 8.21, "CCSD(T)": 8.41}, {"member": "e⁻ + AlH(AsH3) → Al(AsH3)⁺ + H + 2 e⁻ (L = AsH3, arsine)", "ωB97M-V": 8.28, "PBE0-D3(BJ)": 8.37, "r²SCAN-D4": 8.5, "B2GP-PLYP-D3(BJ)": 8.25, "CCSD(T)": 8.45}, {"member": "e⁻ + AlH(NH3) → Al(NH3)⁺ + H + 2 e⁻ (L = NH3, ammine)", "ωB97M-V": 7.86, "PBE0-D3(BJ)": 7.95, "r²SCAN-D4": 8.07, "B2GP-PLYP-D3(BJ)": 7.86, "CCSD(T)": 8.05}, {"member": "e⁻ + AlH(NMe3) → Al(NMe3)⁺ + H + 2 e⁻ (L = NMe3, trimethylamine)", "ωB97M-V": 7.62, "PBE0-D3(BJ)": 7.66, "r²SCAN-D4": 7.8, "B2GP-PLYP-D3(BJ)": 7.57, "CCSD(T)": 7.78}, {"member": "e⁻ + AlH(NEtMe2) → Al(NEtMe2)⁺ + H + 2 e⁻ (L = NEtMe2, ethyldimethylamine)", "ωB97M-V": 7.57, "PBE0-D3(BJ)": 7.6, "r²SCAN-D4": 7.74, "B2GP-PLYP-D3(BJ)": 7.52, "CCSD(T)": 7.73}, {"member": "e⁻ + AlH(OH2) → Al(OH2)⁺ + H + 2 e⁻ (L = OH2, aqua)", "note": "AlH(OH2) keeps 1 imaginary mode, of up to 111i cm⁻¹, which pushing the atoms that way didn't remove.", "ωB97M-V": 7.99, "PBE0-D3(BJ)": 8.11, "r²SCAN-D4": 8.23, "B2GP-PLYP-D3(BJ)": 8.01, "CCSD(T)": 8.2}], "agreement": {"margin": 0.05, "all methods": {"on_each_member's_sign": {"agree": 6, "disagree": 0}, "on_each_pair's_order": {"agree": 13, "disagree": 0, "too_close_to_tell": 2}}, "PBE0-D3(BJ) against ωB97M-V": {"on_each_member's_sign": {"agree": 6, "disagree": 0}, "on_each_pair's_order": {"agree": 13, "disagree": 0, "too_close_to_tell": 2}, "mean_difference": 0.0783, "mean_absolute_difference_as_percent_of_the_mean_size": 1.0, "mean_absolute_difference_in_changes_between_members_as_percent_of_their_mean_size": 11.4}, "r²SCAN-D4 against ωB97M-V": {"on_each_member's_sign": {"agree": 6, "disagree": 0}, "on_each_pair's_order": {"agree": 13, "disagree": 0, "too_close_to_tell": 2}, "mean_difference": 0.21, "mean_absolute_difference_as_percent_of_the_mean_size": 2.6, "mean_absolute_difference_in_changes_between_members_as_percent_of_their_mean_size": 9.7}, "B2GP-PLYP-D3(BJ) against ωB97M-V": {"on_each_member's_sign": {"agree": 6, "disagree": 0}, "on_each_pair's_order": {"agree": 13, "disagree": 0, "too_close_to_tell": 2}, "mean_difference": -0.0233, "mean_absolute_difference_as_percent_of_the_mean_size": 0.4, "mean_absolute_difference_in_changes_between_members_as_percent_of_their_mean_size": 9.0}, "CCSD(T) against ωB97M-V": {"on_each_member's_sign": {"agree": 6, "disagree": 0}, "on_each_pair's_order": {"agree": 13, "disagree": 0, "too_close_to_tell": 2}, "mean_difference": 0.177, "mean_absolute_difference_as_percent_of_the_mean_size": 2.2, "mean_absolute_difference_in_changes_between_members_as_percent_of_their_mean_size": 6.1}}}, {"quantity": "the threshold at 0 K of dissociative attachment, with the electron on what remains, in eV"}]}